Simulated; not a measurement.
{"material": "amorphous LaAlO₃", "defect": "C in place of O", "method": "These results are calculated by density functional theory, in the hybrid HSE06 unless a key names another functional. The film is modelled by 6 periodic cells, with no surface, which were chosen from 8 for a low energy and a wide gap. First the learned potential PET-MAD-S 1.6 quenched them from the melt at about 60 K/ps, with springs to keep hot anions from pairing. r²SCAN then aged each by keeping whichever of over 100 local disturbances lowered it, and r²SCAN+rVV10 relaxed it to zero stress. Plain r²SCAN then relaxed its atoms once more. Each site is a random O atom of a cell. The film only relaxes about the defect, and isn't melted or annealed with it, so an impurity that was there during growth may be bonded otherwise. Our plane-wave PAW DFT code relaxed each charge at fixed volume and spin, first in r²SCAN (500 eV) from distorted starts and from the neighbouring charges' structures, and then in HSE06 (450 eV) from the best of those, at the k-point (¼, ¼, ¼), with Γ too for the band edges. Spin–orbit coupling and zero-point motion are left out. Charged cells have Kumagai and Oba's correction, and vertical levels that of Gake et al., both in our own code, with the film's dielectric constants from perturbation theory in r²SCAN, at Γ in one to three of its cells.", "known_error": "In our tests, mostly on vacancies, H and main-group guests in oxides and nitrides, a site's thermodynamic level in HSE06 moved by 0.05 eV in VASP at the same structures (root mean square), by 0.2 in a cell four times as large, and by 0.2 with 60% more starts, which moved a mean of six sites by 0.1. Most hardly moved, and a few by 1 eV or more. Those starts moved HSE06's vertical levels by 0.4 eV, and formation energies in both HSE06 and r²SCAN by 0.2, apart from two sites in Si₃N₄. Where we compared them, HSE06's gaps of such cells lay from about 1.5 eV under measured ones (SiO₂ and AlN) to about 1 over (Nb₂O₅), so whether a level near an edge is in a real film's gap isn't settled.", "check_against_measurements": "In HSE06, eleven vertical levels in amorphous oxides were 0.9 eV from measured absorption, photoemission and detrapping energies (root mean square), which misses our bar of 0.6, though an absorption also has the attraction that these leave out. The error in a change was 1.2 eV, against 2.1 for predicting none. HSE06's thermodynamic levels in two silicate glasses failed against redox potentials in melts: under 80% of pairs were in order, and changes were worse than predicting none. A melt compensates each charge and these cells don't, and the errors follow the defect's charge, by about 1 eV for each unit.", "definitions": "A level is the Fermi level at which two relaxed charges are equal in energy, whatever barrier lies between them. A vertical level keeps the atoms of its first charge, and has no attraction between electron and hole. Each method's edges are its own highest filled and lowest empty levels of the same cell with nothing added. They can be tail states, and they and the film's own traps can lie on the miscoordinated atoms that a fast quench leaves. U is the level at which a charge gains an electron less that at which it loses one. It is given only at sites where every carrier is on or beside the defect, so its mean needn't be the difference of the mean levels. A carrier counts as spread if under about half of it lies in a sphere of 15 atoms' volume. So small a cell can't hold a shallow, hydrogen-like state. A state with no unpaired electron is spin-restricted. Each method has its own state of each charge, which is the lowest that it found, except that one with a spread carrier has to be 0.7 eV lower to count, and one with a carrier trapped elsewhere 0.5 eV. Charges that weren't tried can be lower, as the film itself can trap further carriers. A bond is any contact within 0.45 Å of the covalent radii's sum that no third atom bridges at over 80°. Formation energies have the Fermi level at the method's own valence edge, and exchange atoms with graphite and O₂ molecules. They leave out what the glass itself gained, where undoing the defect shows a gain. An atom's spin or share is that in its Voronoi cell.", "charges_tried": ["+2", "+1", "0", "−1", "−2"], "site": "6 of 6", "place_angstrom": [8.7, 2.83, 9.94], "bonds_of_the_O_that_was_there_in_r2scan": "Al at 1.74, La at 2.36, La at 2.51, La at 2.74 Å", "the_host_cells_atoms_by_number_of_bonds_in_r2scan": {"Al": {"4": 16, "5": 5}, "La": {"6": 9, "7": 7, "8": 5}, "O": {"3": 21, "4": 41, "5": 1}}, "structure_before_relaxing_made_from_the_r2scan_host": {"lattice_angstrom": [[11.279, -0.109, -0.594], [-0.114, 11.239, 0.121], [-0.589, 0.108, 11.997]], "positions_angstrom": {"Al1": [9.94, 8.57, 10.46], "Al2": [1.31, 3.86, 5.98], "Al3": [10.45, 3.43, 3.3], "Al4": [5.85, 9.24, 1.19], "Al5": [0.14, 8.69, 5.21], "Al6": [9.59, 3.07, 6.33], "Al7": [3.1, 6.09, 8.29], "Al8": [7.46, 5.96, 12.18], "Al9": [9.51, 1.26, 1.74], "Al10": [6.97, 2.63, 9.95], "Al11": [7.73, 1.95, 4.01], "Al12": [1.02, 6.56, 10.64], "Al13": [4.09, 8.03, -1.28], "Al14": [3.2, 5.83, 5.51], "Al15": [5.57, 4.39, 4.13], "Al16": [6.9, 6.48, 2.33], "Al17": [8.65, 10.23, 0.07], "Al18": [3.39, 0.26, 1.31], "Al19": [0.38, 6.06, 7.49], "Al20": [2.9, 1.43, 7.67], "Al21": [5.07, 5.32, 10.15], "La22": [3.29, 6.24, 1.86], "La23": [3.0, 9.24, 7.44], "La24": [2.47, 3.36, 10.62], "La25": [6.49, 8.39, 9.4], "La26": [5.67, 3.47, 7.23], "La27": [9.36, 8.52, 7.25], "La28": [5.06, 0.09, 10.19], "La29": [9.08, 5.77, 5.07], "La30": [-0.38, 6.76, 2.0], "La31": [3.41, 9.26, 3.7], "La32": [6.19, -0.03, 6.46], "La33": [8.96, 0.56, 8.91], "La34": [5.91, 2.95, 1.12], "La35": [8.55, 9.72, 3.63], "La36": [10.47, 3.39, 11.4], "La37": [0.28, 0.66, 5.88], "La38": [0.44, 10.24, 2.09], "La39": [1.14, 11.13, 10.22], "La40": [2.35, 2.95, 2.93], "La41": [5.87, 7.34, 5.69], "La42": [8.49, 5.42, 9.06], "O43": [10.05, 6.24, 7.57], "O44": [7.8, 10.11, 7.71], "O45": [4.28, 4.52, 11.52], "O46": [10.02, 9.05, 0.05], "O47": [1.57, 4.68, 1.62], "O48": [5.45, 8.87, -0.49], "O49": [0.56, 2.77, 4.67], "O50": [4.42, 1.54, 6.82], "O51": [6.34, 4.17, 9.41], "O52": [10.55, 2.68, 1.72], "O53": [10.29, 0.15, 2.89], "O54": [5.69, 7.78, 2.22], "O55": [6.78, 5.72, 3.92], "O56": [6.08, 1.93, 11.24], "O57": [4.24, 6.98, 9.54], "O58": [7.68, 0.33, 4.65], "O59": [6.68, 1.51, 8.58], "O60": [2.32, 4.55, 4.65], "O61": [10.34, 9.75, 5.46], "O62": [2.46, 0.36, 2.83], "O63": [4.8, 9.48, 5.58], "O64": [2.11, 10.65, 0.44], "O65": [2.74, 9.44, 9.84], "O66": [7.03, 6.85, 7.61], "O67": [8.15, 7.94, 5.11], "O68": [3.2, 1.43, 9.42], "O69": [1.76, 11.21, 7.68], "O70": [3.74, 1.91, 0.81], "O71": [6.9, 5.05, 1.28], "O72": [7.93, 1.84, 2.27], "O73": [5.0, 10.03, 8.38], "O74": [-0.17, 7.5, 11.46], "O75": [1.76, 8.05, 2.31], "O76": [3.71, 7.02, 6.89], "O77": [9.73, 0.44, 0.22], "O78": [6.35, 2.88, 4.53], "O79": [10.95, 4.28, 6.1], "O80": [9.6, 5.23, -0.3], "O81": [10.29, 5.15, 3.21], "O82": [9.19, 2.9, 4.52], "O83": [7.48, 9.91, 1.35], "O84": [4.47, 4.18, 2.79], "O85": [6.51, 6.32, 10.75], "O86": [10.36, 9.87, 9.31], "O87": [1.48, 6.78, 8.87], "O88": [7.29, 10.44, 10.52], "O89": [0.49, 1.96, 10.84], "O90": [10.61, 8.47, 3.05], "O91": [1.66, 9.57, 5.23], "O92": [10.01, 1.5, 6.92], "O93": [2.48, 7.03, 11.57], "O94": [4.65, 10.42, 1.75], "O95": [8.7, 7.77, 9.56], "O96": [3.88, 4.6, 8.82], "O97": [0.07, 7.25, 6.17], "O98": [4.83, 4.97, 5.63], "O99": [0.63, 4.86, 10.64], "O100": [8.22, 4.0, 6.88], "O101": [8.39, 7.03, 1.53], "O102": [3.68, 6.97, 4.21], "O103": [1.99, 5.31, 6.94], "O104": [1.78, 2.51, 6.96], "C105": [8.7, 2.83, 9.94]}}, "gap_in_hse06_ev": 5.2, "gap_in_r2scan_ev": 4.15, "levels": [{"charges": "+2/+1", "above_valence_edge_in_hse06_ev": 2.74, "below_conduction_edge_in_hse06_ev": 2.47, "above_valence_edge_in_r2scan_ev": 1.92}, {"charges": "+1/0", "above_valence_edge_in_hse06_ev": 3.76, "below_conduction_edge_in_hse06_ev": 1.44, "above_valence_edge_in_r2scan_ev": 2.94}, {"charges": "0/−1", "above_valence_edge_in_hse06_ev": 3.27, "below_conduction_edge_in_hse06_ev": 1.93, "above_valence_edge_in_r2scan_ev": 2.33}, {"charges": "−1/−2", "above_valence_edge_in_hse06_ev": 3.77, "below_conduction_edge_in_hse06_ev": 1.43, "above_valence_edge_in_r2scan_ev": 3.04}, {"charges": "+1/−1", "above_valence_edge_in_hse06_ev": 3.51, "below_conduction_edge_in_hse06_ev": 1.69, "above_valence_edge_in_r2scan_ev": 2.63}], "vertical_levels": [{"from_charge": "+2", "to_charge": "+1", "above_valence_edge_in_hse06_ev": 3.99, "below_conduction_edge_in_hse06_ev": 1.21}, {"from_charge": "+1", "to_charge": "+2", "above_valence_edge_in_hse06_ev": 1.46, "below_conduction_edge_in_hse06_ev": 3.74}, {"from_charge": "+1", "to_charge": "0", "above_valence_edge_in_hse06_ev": 4.88, "below_conduction_edge_in_hse06_ev": 0.32}, {"from_charge": "0", "to_charge": "+1", "above_valence_edge_in_hse06_ev": 2.54, "below_conduction_edge_in_hse06_ev": 2.67}, {"from_charge": "−1", "to_charge": "0", "above_valence_edge_in_hse06_ev": 2.05, "below_conduction_edge_in_hse06_ev": 3.15}, {"from_charge": "−1", "to_charge": "−2", "above_valence_edge_in_hse06_ev": 4.67, "below_conduction_edge_in_hse06_ev": 0.53}, {"from_charge": "−2", "to_charge": "−1", "above_valence_edge_in_hse06_ev": 2.81, "below_conduction_edge_in_hse06_ev": 2.39}], "u_by_charge_in_hse06_ev": {"+1": 1.02, "0": -0.49, "−1": 0.5}, "states_in_hse06": [{"charge": "+2", "unpaired_electrons": 0, "carriers": "on or beside the defect", "lowest_of_the_charges_tried_at_fermi_levels": "below 2.74 eV", "formation_energy_in_r2scan_ev": 4.1, "correction_included_in_hse06_ev": 0.48, "bonds_of_the_added_C": "O at 1.26, Al at 2.02, La at 2.59, La at 3.08 Å", "new_bonds_between_anions": ["O89–C105 at 1.26 Å"], "unpaired_electrons_tried_in_either_method": [0, 2], "starts": {"HSE06": 1, "r²SCAN": 14}, "largest_force_ev_per_angstrom": 0.024, "relaxed_positions_of_atoms_that_moved_over_0.15_angstrom": {"Al10": [6.97, 2.48, 9.88], "La24": [2.73, 3.39, 10.65], "La30": [-0.46, 6.98, 2.11], "La33": [8.81, 0.33, 8.69], "La36": [10.6, 3.86, 11.72], "La38": [0.35, 10.41, 2.08], "La39": [1.13, 10.93, 10.07], "La40": [2.48, 2.96, 3.02], "O44": [7.63, 9.92, 7.61], "O45": [4.43, 4.48, 11.45], "O47": [1.58, 4.72, 1.77], "O51": [6.47, 4.08, 9.39], "O60": [2.44, 4.48, 4.71], "O64": [1.89, 11.13, 0.3], "O75": [1.72, 8.21, 2.29], "O77": [9.71, 0.33, 0.38], "O80": [9.64, 5.38, -0.21], "O89": [-1.19, 2.16, 10.63], "O94": [4.52, 10.42, 1.56], "O99": [0.85, 4.76, 10.73], "C105": [8.97, 2.62, 10.12]}}, {"charge": "+1", "unpaired_electrons": 1, "carriers": "on or beside the defect", "lowest_of_the_charges_tried_at_fermi_levels": "above 2.74 eV and below 3.51 eV", "formation_energy_in_r2scan_ev": 6.02, "correction_included_in_hse06_ev": 0.12, "bonds_of_the_added_C": "O at 1.36, Al at 1.96, La at 2.51, La at 2.87 Å", "new_bonds_between_anions": ["O89–C105 at 1.36 Å"], "atoms_with_most_spin": [{"atom": "C105", "spin": 0.6}, {"atom": "O89", "spin": 0.21, "from_the_added_atom_angstrom": 1.4, "bonds": "C at 1.36, La at 2.40, La at 2.43 Å"}], "unpaired_electrons_tried_in_either_method": [1, 3], "starts": {"HSE06": 2, "r²SCAN": 15}, "largest_force_ev_per_angstrom": 0.031, "relaxed_positions_of_atoms_that_moved_over_0.15_angstrom": {"Al10": [7.08, 2.53, 9.92], "La24": [2.72, 3.4, 10.65], "La30": [-0.44, 6.92, 2.09], "La33": [8.86, 0.41, 8.75], "La36": [10.56, 3.74, 11.64], "La38": [0.36, 10.38, 2.09], "La39": [1.12, 10.96, 10.08], "O44": [7.64, 9.93, 7.63], "O45": [4.42, 4.5, 11.47], "O47": [1.57, 4.74, 1.77], "O64": [1.91, 11.08, 0.32], "O65": [2.61, 9.33, 9.83], "O75": [1.73, 8.21, 2.29], "O77": [9.73, 0.28, 0.43], "O80": [9.64, 5.35, -0.21], "O89": [-1.11, 2.12, 10.62], "O94": [4.54, 10.41, 1.6], "O99": [0.87, 4.76, 10.75], "C105": [9.03, 2.74, 9.92]}}, {"charge": "0", "unpaired_electrons": 0, "carriers": "on or beside the defect", "formation_energy_in_r2scan_ev": 8.96, "bonds_of_the_added_C": "O at 1.47, Al at 1.98, La at 2.47, La at 2.51, La at 2.70 Å", "new_bonds_between_anions": ["O89–C105 at 1.47 Å"], "other_minima": [{"uncorrected_energy_over_this_in_hse06_ev": 0.15, "unpaired_electrons": 2}, {"uncorrected_energy_over_this_in_hse06_ev": 0.62, "unpaired_electrons": 0}], "unpaired_electrons_tried_in_either_method": [0, 2], "starts": {"HSE06": 3, "r²SCAN": 18}, "largest_force_ev_per_angstrom": 0.012, "relaxed_positions_of_atoms_that_moved_over_0.15_angstrom": {"Al10": [7.19, 2.58, 9.96], "La24": [2.71, 3.41, 10.65], "La33": [8.91, 0.48, 8.76], "La36": [10.49, 3.61, 11.56], "La39": [1.11, 11.01, 10.08], "O44": [7.64, 9.92, 7.63], "O47": [1.54, 4.8, 1.78], "O64": [1.94, 11.04, 0.33], "O65": [2.58, 9.33, 9.82], "O75": [1.76, 8.21, 2.28], "O77": [9.75, 0.28, 0.4], "O89": [-0.97, 2.09, 10.53], "O92": [9.99, 1.44, 6.77], "O94": [4.56, 10.43, 1.63], "O99": [0.89, 4.76, 10.78], "O100": [8.18, 4.06, 6.73], "C105": [9.14, 2.82, 9.65]}}, {"charge": "−1", "unpaired_electrons": 1, "carriers": "on or beside the defect", "lowest_of_the_charges_tried_at_fermi_levels": "above 3.51 eV and below 3.77 eV", "formation_energy_in_r2scan_ev": 11.29, "correction_included_in_hse06_ev": 0.11, "bonds_of_the_added_C": "Al at 1.92, La at 2.35, La at 2.54, La at 2.65 Å", "atoms_with_most_spin": [{"atom": "C105", "spin": 0.76}], "other_minima": [{"uncorrected_energy_over_this_in_hse06_ev": 0.59, "unpaired_electrons": 1, "carriers": "some trapped elsewhere in the film"}], "unpaired_electrons_tried_in_either_method": [1], "starts": {"HSE06": 2, "r²SCAN": 14}, "largest_force_ev_per_angstrom": 0.029, "relaxed_positions_of_atoms_that_moved_over_0.15_angstrom": {"O89": [0.69, 1.97, 10.98], "O99": [0.78, 4.86, 10.69], "C105": [8.86, 2.88, 9.8]}}, {"charge": "−2", "unpaired_electrons": 0, "lowest_of_the_charges_tried_at_fermi_levels": "above 3.77 eV", "formation_energy_in_r2scan_ev": 14.32, "correction_included_in_hse06_ev": 0.45, "bonds_of_the_added_C": "Al at 1.87, La at 2.29, La at 2.40, La at 2.57 Å", "unpaired_electrons_tried_in_either_method": [0], "starts": {"HSE06": 1, "r²SCAN": 8}, "largest_force_ev_per_angstrom": 0.039, "relaxed_positions_of_atoms_that_moved_over_0.15_angstrom": {"O47": [1.56, 4.92, 1.83], "O77": [9.81, 0.35, 0.32], "O80": [9.68, 5.34, -0.23], "O89": [0.64, 1.92, 10.84], "O99": [0.79, 4.85, 10.73], "O100": [8.14, 4.07, 6.7], "C105": [8.86, 2.89, 9.76]}}]}